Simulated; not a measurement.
{"formula": "DyVO3", "space_group": "Pnma", "property": "phonon spectrum", "method": {"name": "harmonic phonons by finite displacements in r²SCAN+U", "program": "Our DFT code for the forces and phonopy 4.13 for the interpolation, with our own scripts for the force constants and sums", "known_error": "In our tests of r²SCAN on magnetic insulators, mostly with a U, the highest optical frequency at Γ, without any longitudinal shift, was typically 1% from the measured one and at worst 35% (17 crystals), and the entropy, which lacks the spins' part, up to 22% too low (4)."}, "notes": ["The force constants are from frozen waves at 8 distinct wavevectors, on a superlattice that is at least 10 Å across.", "The LO–TO splitting is from Born charges and ε∞ found by perturbation theory in our DFT code with PBEsol+U, on the crystal as relaxed in PBEsol+U, with a U of 2.4 eV on V, so the longitudinal modes and the highest frequency are less sure than the rest.", "The sums over the modes are given whether or not the crystal survives to each temperature, and leave out anharmonicity, thermal expansion and the spins' part.", "The sums also lack the part of the 4f electrons that are held in the core.", "An instability between the calculated wavevectors could be missed, as could a weak one to a uniform strain.", "The Debye temperature is that of a Debye spectrum with the same mean frequency, and can lie far from the usual one, which rests on the sound waves.", "The dispersion's lines are in the reciprocal axes of the conventional cell, and run from Γ up to the wave that doubles the primitive cell. A point with * is interpolated, which is least sure for the lowest branches, and can make a real mode imaginary. At ζ = 0 the longitudinal modes have their shift for that direction.", "Wavevectors q are in the reciprocal axes of the conventional cell.", "Our tests of these vibrations against measurement had no crystal with a partly filled 4f shell in the core.", "The remaining notes are on the crystal's structure and ground state.", "Dy is calculated as trivalent, with its 4f electrons held in the core, so their moment and levels are left out. Its PAW file is pslibrary's, regenerated with an added f projector that was set by agreement with VASP.", "In our tests on oxides, the gap in r²SCAN with a U missed measured ones by 0.5 eV on average, and was about as often too wide as too narrow.", "r²SCAN+U can choose the wrong magnetic order, or give one to a crystal that really has none."], "values": {"has_imaginary_modes": false, "highest_frequency_cm-1": 676, "optical_frequencies_at_gamma_cm-1": [92, 110, 111, 116, 125, 125, 136, 143, 166, 166, 182, 185, 196, 208, 233, 263, 272, 283, 284, 311, 319, 322, 322, 327, 328, 338, 344, 354, 360, 365, 367, 391, 423, 426, 427, 427, 443, 457, 458, 468, 497, 498, 499, 520, 527, 529, 530, 532, 533, 546, 547, 547, 553, 569, 636, 663, 665], "frequencies_at_zone_boundary_cm-1": {"q = (0, 1/2, 0)": [70, 70, 79, 79, 100, 100, 112, 112, 131, 131, 145, 145, 182, 182, 202, 202, 241, 241, 274, 274, 283, 283, 289, 289, 322, 322, 332, 332, 349, 349, 353, 353, 394, 394, 399, 399, 411, 411, 444, 444, 473, 473, 487, 487, 516, 516, 525, 525, 530, 530, 535, 535, 544, 544, 548, 548, 654, 654, 676, 676], "q = (1/2, 1/2, 0)": [83, 83, 83, 83, 103, 103, 103, 103, 136, 136, 136, 136, 223, 223, 223, 223, 255, 255, 255, 255, 274, 274, 274, 274, 305, 305, 305, 305, 357, 357, 357, 357, 389, 389, 389, 389, 439, 439, 439, 439, 466, 466, 466, 466, 523, 523, 523, 523, 536, 536, 536, 536, 557, 557, 557, 557, 662, 662, 662, 662], "q = (1/2, 0, 1/2)": [85, 85, 93, 93, 102, 102, 103, 103, 119, 119, 166, 166, 183, 183, 219, 219, 244, 244, 256, 256, 257, 257, 272, 272, 284, 284, 326, 326, 346, 346, 365, 365, 394, 394, 410, 410, 433, 433, 443, 443, 460, 460, 464, 464, 502, 502, 526, 526, 535, 535, 550, 550, 550, 550, 578, 578, 630, 630, 664, 664], "q = (1/2, 0, 0)": [85, 85, 90, 90, 112, 112, 115, 115, 128, 128, 136, 136, 172, 172, 237, 237, 243, 243, 257, 257, 269, 269, 292, 292, 292, 292, 321, 321, 341, 341, 354, 354, 377, 377, 411, 411, 434, 434, 454, 454, 460, 460, 472, 472, 515, 515, 532, 532, 534, 534, 540, 540, 557, 557, 560, 560, 643, 643, 666, 666], "q = (0, 0, 1/2)": [86, 86, 93, 93, 95, 95, 103, 103, 120, 120, 148, 148, 185, 185, 235, 235, 238, 238, 250, 250, 265, 265, 289, 289, 316, 316, 322, 322, 329, 329, 350, 350, 393, 393, 413, 413, 416, 416, 447, 447, 458, 458, 479, 479, 506, 506, 526, 526, 527, 527, 545, 545, 553, 553, 572, 572, 654, 654, 670, 670], "q = (0, 1/2, 1/2)": [90, 90, 95, 95, 104, 104, 107, 107, 116, 116, 124, 124, 221, 221, 228, 228, 248, 248, 251, 251, 268, 268, 271, 271, 293, 293, 334, 334, 351, 351, 359, 359, 392, 392, 392, 392, 418, 418, 434, 434, 473, 473, 477, 477, 506, 506, 520, 520, 531, 531, 541, 541, 553, 553, 577, 577, 662, 662, 669, 669], "q = (1/2, 1/2, 1/2)": [91, 91, 91, 91, 99, 99, 99, 99, 134, 134, 134, 134, 228, 228, 228, 228, 244, 244, 244, 244, 258, 258, 258, 258, 302, 302, 302, 302, 368, 368, 368, 368, 405, 405, 405, 405, 425, 425, 425, 425, 461, 461, 461, 461, 516, 516, 516, 516, 541, 541, 541, 541, 564, 564, 564, 564, 654, 654, 654, 654]}, "dispersion_cm-1": {"(ζ, 0, 0)": {"ζ = 0": [0, 0, 0, 92, 111, 112, 116, 125, 125, 136, 143, 166, 166, 182, 185, 196, 223, 233, 263, 272, 283, 285, 311, 320, 321, 322, 327, 328, 338, 344, 354, 360, 365, 367, 391, 426, 427, 427, 443, 446, 457, 468, 497, 498, 499, 511, 520, 527, 529, 530, 533, 546, 547, 547, 553, 569, 635, 636, 663, 665], "ζ = 1/4*": [50, 54, 87, 94, 105, 111, 116, 120, 126, 128, 134, 155, 166, 186, 202, 221, 225, 231, 261, 266, 273, 293, 299, 300, 305, 316, 318, 332, 339, 342, 355, 359, 369, 373, 398, 421, 428, 428, 446, 455, 457, 463, 486, 487, 506, 515, 522, 529, 531, 534, 537, 543, 546, 548, 565, 567, 639, 640, 663, 667], "ζ = 1/2": [85, 85, 90, 90, 112, 112, 115, 115, 128, 128, 136, 136, 172, 172, 237, 237, 243, 243, 257, 257, 269, 269, 292, 292, 292, 292, 321, 321, 341, 341, 354, 354, 377, 377, 411, 411, 434, 434, 454, 454, 460, 460, 472, 472, 515, 515, 532, 532, 534, 534, 540, 540, 557, 557, 560, 560, 643, 643, 666, 666]}, "(0, ζ, 0)": {"ζ = 0": [0, 0, 0, 92, 110, 111, 116, 125, 125, 136, 143, 166, 182, 185, 195, 201, 208, 233, 263, 272, 283, 284, 311, 319, 321, 322, 327, 338, 344, 354, 360, 365, 367, 381, 391, 423, 426, 427, 427, 457, 458, 468, 491, 498, 499, 499, 520, 527, 529, 530, 532, 533, 546, 547, 553, 569, 636, 663, 664, 665], "ζ = 1/4*": [37, 42, 68, 91, 105, 106, 107, 119, 129, 133, 142, 159, 182, 184, 197, 206, 214, 252, 262, 275, 276, 279, 301, 309, 319, 323, 331, 340, 347, 351, 352, 362, 375, 388, 395, 415, 419, 420, 432, 453, 462, 475, 487, 496, 504, 511, 524, 525, 526, 528, 535, 535, 546, 546, 549, 560, 642, 663, 670, 670], "ζ = 1/2": [70, 70, 79, 79, 100, 100, 112, 112, 131, 131, 145, 145, 182, 182, 202, 202, 241, 241, 274, 274, 283, 283, 289, 289, 322, 322, 332, 332, 349, 349, 353, 353, 394, 394, 399, 399, 411, 411, 444, 444, 473, 473, 487, 487, 516, 516, 525, 525, 530, 530, 535, 535, 544, 544, 548, 548, 654, 654, 676, 676]}, "(0, 0, ζ)": {"ζ = 0": [0, 0, 0, 92, 110, 111, 116, 125, 125, 136, 143, 166, 166, 182, 196, 208, 219, 233, 263, 272, 283, 284, 315, 319, 321, 322, 328, 338, 343, 344, 354, 361, 365, 367, 391, 423, 426, 427, 429, 443, 458, 468, 497, 498, 499, 520, 527, 527, 529, 530, 532, 534, 546, 547, 547, 569, 636, 657, 663, 665], "ζ = 1/4*": [50, 53, 91, 95, 97, 112, 115, 117, 119, 121, 128, 160, 170, 200, 212, 218, 221, 229, 254, 260, 282, 292, 301, 303, 308, 323, 325, 327, 334, 345, 350, 352, 381, 385, 397, 419, 422, 428, 433, 437, 457, 467, 484, 496, 500, 511, 520, 527, 528, 532, 539, 540, 546, 552, 561, 574, 643, 657, 666, 668], "ζ = 1/2": [86, 86, 93, 93, 95, 95, 103, 103, 120, 120, 148, 148, 185, 185, 235, 235, 238, 238, 250, 250, 265, 265, 289, 289, 316, 316, 322, 322, 329, 329, 350, 350, 393, 393, 413, 413, 416, 416, 447, 447, 458, 458, 479, 479, 506, 506, 526, 526, 527, 527, 545, 545, 553, 553, 572, 572, 654, 654, 670, 670]}}, "density_of_states": {"bin_width_cm-1": 40, "percent_of_modes": [0, 2, 12, 6, 2, 6, 8, 8, 6, 6, 7, 8, 5, 13, 3, 0, 6]}, "mean_frequency_cm-1": 353, "mean_frequency_by_element_cm-1": {"Dy": 133, "V": 313, "O": 439}, "debye_temperature_of_the_mean_frequency_K": 677, "widest_gap_cm-1": 52, "branch_groups": [{"branches": 56, "range_cm-1": [0, 578], "kinetic_energy_percent": {"O": 58, "Dy": 21, "V": 21}}, {"branches": 4, "range_cm-1": [630, 676], "kinetic_energy_percent": {"O": 93}}], "zero_point_energy_meV_per_atom": 65.6, "vibrational_free_energy_meV_per_atom": {"50 K": 65, "100 K": 64, "200 K": 56, "298 K": 40, "600 K": -45, "1000 K": -213}, "vibrational_entropy_J_per_K_mol_atoms": {"50 K": 1.2, "100 K": 4.4, "200 K": 12.1, "298 K": 18.9, "600 K": 34.0, "1000 K": 46.2}, "isochoric_heat_capacity_J_per_K_mol_atoms": {"50 K": 2.7, "100 K": 7.2, "200 K": 15.0, "298 K": 19.2, "600 K": 23.2, "1000 K": 24.3}, "isochoric_specific_heat_at_298_K_J_per_g_K": 0.367, "mean_on_site_force_constant_N_per_m": {"Dy": 226, "V": 335, "O": 199}, "rms_displacement_along_one_axis_at_298_K_Å": {"Dy": 0.064, "V": 0.056, "O": 0.072}, "rms_displacement_along_one_axis_at_0_K_Å": {"Dy": 0.031, "V": 0.036, "O": 0.053}, "rms_displacement_by_axis_at_298_K_Å": {"Dy": {"a": 0.059, "b": 0.067, "c": 0.066}, "V": {"a": 0.055, "b": 0.056, "c": 0.057}, "O": {"a": 0.071, "b": 0.073, "c": 0.071}}}, "structure": {"cell": {"a": 5.682, "b": 7.523, "c": 5.259}, "sites": [["Dy", "4c", 0.072, 0.25, 0.48], ["V", "4a", 0, 0, 0], ["O", "4c", 0.4565, 0.25, 0.6148], ["O", "8d", 0.189, 0.5569, 0.6948]], "relaxed_in": "r²SCAN+U (U = 1 eV on V)", "starting_structure": "a calculated one from the Materials Project"}, "ground_state": {"method": "r²SCAN+U", "program": "our DFT code", "energy_above_hull_meV_per_atom": 0, "magnetic_order_without_4f_moments": "ferromagnetic"}, "notes_on_the_results": {"notes": ["The optical frequencies at Γ are without the shift of the longitudinal modes, which takes none above the highest.", "The zone's boundary is listed only where a wave doubles the cell. The softest mode there has 74% of its kinetic energy on Dy, 13% on O and 13% on V, and moves the atoms mostly along c. Dy moves furthest.", "The forces are those of its calculated ferromagnetic order at 0 K."]}, "run_times": {"this_property": ["Our DFT code, r²SCAN+U single point, 81 runs (spin-polarised): from 27 s (20 atoms, 256 k-points) to 4.9 min (40 atoms, 128 k-points) on 16 vCPUs (AMD EPYC), summing to 4.1 h.", "Our DFT code, PBEsol+U single point, 5 runs (20 atoms, spin-polarised): from 9 s (24 k-points, light settings) to 1.8 min (180 k-points) on 4 vCPUs, summing to 3.2 min.", "Our DFT code, PBEsol+U single point (20 atoms, 192 k-points, spin-polarised): 16 s on 16 vCPUs (AMD EPYC).", "Our DFT code, PBEsol+U search for the lowest filling of the orbitals, 2 runs (20 atoms, 18 k-points, spin-polarised, light settings): 15 to 77 s each on 4 vCPUs.", "Our DFT code, PBEsol+U relaxation (20 atoms, 90 k-points, spin-polarised, 5 steps): 52 s on 16 vCPUs (AMD EPYC).", "Our DFT code, PBEsol+U single point with band energies, 3 runs (20 atoms, 180 k-points, spin-polarised): from 17 s (bands at 14 k-points) to 35 s (bands at 128 k-points) on 16 vCPUs (AMD EPYC), summing to 74 s.", "Our DFT code, PBEsol+U DFPT permittivity and Born charges with their ground state (20 atoms, 96 k-points, 384-point k-mesh for the field's response in a reduced basis, spin-polarised): 4.8 min on 16 vCPUs (AMD EPYC).", "phonopy, phonon spectrum and thermal properties from given force constants (20 atoms): 4 s on 4 vCPUs (AMD EPYC).", "phonopy, phonon density of states from given force constants (20 atoms): 3 s on 4 vCPUs (AMD EPYC).", "phonopy, phonon dispersion from given force constants (20 atoms): 2 s on 4 vCPUs (AMD EPYC).", "Together these used 68 vCPU-hours."]}}